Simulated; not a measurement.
{"formula": "BaPd5Sn3", "space_group": "Cmcm", "property": "orbital make-up of the electronic states", "method": {"name": "r²SCAN, with Löwdin's projections of the states", "program": "our DFT code", "known_error": "In our tests on 61 crystals, our DFT code and VASP agreed within 0.05 eV on a centre and 1 point on a share nine times in ten, but another choice of orbitals often changes a share by 10 to 60% of itself, and typically moves a centre by 0.1 eV, or by 0.3 for an early metal's d and 0.7 for a metal's p."}, "notes": ["Our DFT code projects the states on free atoms' orbitals, made orthogonal by Löwdin's method, and our own script averages over energy, so counts and shares are approximate.", "A shell's centre is the mean energy of the middle 80% of its filled states, over all its element's atoms, and its marks are the means around their 10% and 90% points. Its count includes its share of the bonds, so a formally empty shell has one too.", "Energies are from the Fermi level, and states are counted down to −12 eV, or −17 for Ba 5p, Sn 5s and Sn 5p. A shell may have gaps between its marks, so its centre is a mean and needn't be a level. Weight in a distant band can pull a mark far out, and the centre too.", "Densities of states are of both spins, and are converged to about 5%, except beside narrow peaks and in dips. Those at the Fermi level are averaged over about 0.1 eV, so beside a steep edge they take in its tail.", "The rest of the states lies in shells that aren't named, such as most elements' outer s, or in no orbital, as between the atoms. Most metals' empty p shells aren't projected on, so their neighbours' counts and shares take in part of that weight.", "The empty d shell of Ba is projected on for the shares, and not for the counts.", "The d shell of Ba is wide enough to take in part of the neighbours' states, so its weight at the Fermi level can be too high.", "These states are calculated without spin–orbit coupling, which would split Ba 5p and Sn 5p."], "structure": {"cell": {"a": 4.184, "b": 13.773, "c": 13.538}, "sites": [["Ba", "4c", 0, 0.1647, 0.25], ["Pd", "4a", 0, 0, 0], ["Pd", "8f", 0, 0.1924, 0.5702], ["Pd", "8f", 0, 0.4552, 0.1443], ["Sn", "4c", 0, 0.8937, 0.25], ["Sn", "8f", 0, 0.3778, 0.5372]], "relaxed_in": "r²SCAN", "starting_structure": "a calculated one from the Alexandria database"}, "values": {"filled_shells": {"Ba 5p": {"electrons_per_atom": 6.0, "centre_eV": -13.84, "lower_mark_eV": -14.0, "upper_mark_eV": -13.6}, "Pd 4d": {"electrons_per_atom": 9.4, "centre_eV": -3.06, "lower_mark_eV": -4.6, "upper_mark_eV": -1.7}, "Sn 5s": {"electrons_per_atom": 1.5, "centre_eV": -7.67, "lower_mark_eV": -9.2, "upper_mark_eV": -2.1}, "Sn 5p": {"electrons_per_atom": 2.8, "centre_eV": -3.07, "lower_mark_eV": -5.3, "upper_mark_eV": -0.5}}, "states_at_the_fermi_level_per_eV_per_atom": 0.4, "mean_states_per_eV_per_atom_in_ranges_from_the_fermi_level": {"−1.5 to 0 eV": 0.5, "−0.3 to 0 eV": 0.41, "0 to 0.3 eV": 0.44, "0 to 1.5 eV": 0.4}, "shares_at_the_fermi_level_percent": {"Sn 5p": 42, "Pd 4d": 31, "Ba 5d": 12, "Sn 5s": 5, "the rest": 10}, "states_at_the_fermi_level_per_eV_per_atom_of_its_element": {"Ba 5d": 0.43, "Pd 4d": 0.22, "Sn 5s": 0.06, "Sn 5p": 0.51}}, "ground_state": {"method": "r²SCAN", "program": "our DFT code", "energy_above_hull_meV_per_atom": 1, "magnetic_order": "none"}, "notes_on_the_results": {"notes": ["Within 1.5 eV of the Fermi level the density of states, per eV and atom and averaged over about 0.1 eV, is highest (0.83) at the lower end of that range. Within 1.5 eV of the Fermi level it is lowest (0.33) at +1.40 eV."]}, "run_times": {"this_property": ["Our DFT code, r²SCAN single point with density of states, 2 runs (18 atoms, 243 k-points, 1,280-point k-mesh for the density of states): 72 to 86 s each on 16 vCPUs (AMD EPYC).", "Of these, the runs added for the analysis of the shells (methods run: r²SCAN) used 19 vCPU-minutes.", "Of these, the runs added for the analysis of the Fermi level (methods run: r²SCAN) used 23 vCPU-minutes.", "A calculation may also rest on runs that weren't added for it."]}}